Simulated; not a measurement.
{"series": "Sc(cyclo[CCHCHCHCH])Cp2* → ScCp2* + cyclo[CCHCHCHCH]* (Cp is cyclopentadienyl, C5H5), on the clean faces of conductors", "what_changes": "the face", "about": "These values are gathered from the members' own records, and the series may have further members that aren't given here. A pair of members is compared in the methods that have both. The methods disagree on it if two put it in opposite orders, each by more than any stated margin, and it's otherwise too close to tell if one is within that margin. Signs are counted likewise. A percentage is null where the mean size is within the margin. Agreement between methods doesn't show that they're right.", "quantities": [{"quantity": "the reaction's energy, in eV", "methods_and_checks": ["Plane-wave PAW DFT. rev-vdW-DF2 made the structures and vibrations, from starts that learned potentials proposed, and r²SCAN+rVV10, optB88-vdW and RPBE are single points on those structures. optB88-vdW is close kin to rev-vdW-DF2, so their agreement shows little, and RPBE has no dispersion, so it binds large fragments too weakly. A star marks what is adsorbed. Each fragment is alone in its cell on a clean face, where a film that grows is crowded and rough. Energies are electronic, with no zero-point energy unless they say so. Against 9 binding energies of H, O and small molecules on Ru, Rh and Ir, derived from measurements, the mean absolute error was 0.33 eV (29% of the mean size) in rev-vdW-DF2, 0.49 (43%) in r²SCAN+rVV10, 0.33 (29%) in optB88-vdW and 0.29 (25%) in RPBE. In rev-vdW-DF2, all of them were too strong. RPBE's error is mostly that of NH₃ and two alkanes, which it binds too weakly or not at all. In rev-vdW-DF2, 7 differences between them of over 0.2 eV (0.61 on average) were 25% off, and 100% had the right sign. So rev-vdW-DF2 missed our pass mark (0.2 eV and 25%, with differences under 50% off and 85% right in sign). Trends between faces are barely tested. No measured case had a halogen, a precursor or a large ligand, or was on Mo or a compound. In all 26 whole reactions that were checked against tabulated enthalpies (of metal halides, carbonyls and RuO₄), all four methods put the way from the gaseous precursor to the film too far uphill, by a mean 1.6 to 1.9 eV a molecule (47% to 57% of the mean size). Their spread doesn't show this error, and how it's shared among the steps is unknown."], "members": [{"member": "Al₃Sc(111)", "note": "Sc(cyclo[CCHCHCHCH])Cp2* moves an atom of the slab by 0.87 Å, so it doesn't simply lie on the face as that was cut. Sc(cyclo[CCHCHCHCH])Cp2* has a ring that lies on the slab, and holds its Sc by only one carbon, so it's well on the way to splitting.", "rev-vdW-DF2": 0.21, "r²SCAN+rVV10": 0.15, "optB88-vdW": 0.25, "RPBE": 0.07}, {"member": "ScSi(010)", "note": "Sc(cyclo[CCHCHCHCH])Cp2* has a ring that lies on the slab, and holds its Sc by only one carbon, so it's well on the way to splitting.", "rev-vdW-DF2": 0.13, "r²SCAN+rVV10": 0.13, "optB88-vdW": 0.16, "RPBE": -0.25}], "agreement": {"margin": 0.05, "all methods but RPBE": {"on_each_member's_sign": {"agree": 2, "disagree": 0}, "on_each_pair's_order": {"agree": 0, "disagree": 0, "too_close_to_tell": 1}}, "all methods": {"on_each_member's_sign": {"agree": 1, "disagree": 1}, "on_each_pair's_order": {"agree": 0, "disagree": 0, "too_close_to_tell": 1}}, "r²SCAN+rVV10 against rev-vdW-DF2": {"on_each_member's_sign": {"agree": 2, "disagree": 0}, "on_each_pair's_order": {"agree": 0, "disagree": 0, "too_close_to_tell": 1}, "mean_difference": -0.03, "mean_absolute_difference_as_percent_of_the_mean_size": 17.6, "mean_absolute_difference_in_changes_between_members_as_percent_of_their_mean_size": 75.0}, "optB88-vdW against rev-vdW-DF2": {"on_each_member's_sign": {"agree": 2, "disagree": 0}, "on_each_pair's_order": {"agree": 1, "disagree": 0}, "mean_difference": 0.035, "mean_absolute_difference_as_percent_of_the_mean_size": 20.6, "mean_absolute_difference_in_changes_between_members_as_percent_of_their_mean_size": 12.5}, "RPBE against rev-vdW-DF2": {"on_each_member's_sign": {"agree": 1, "disagree": 1}, "on_each_pair's_order": {"agree": 1, "disagree": 0}, "mean_difference": -0.26, "mean_absolute_difference_as_percent_of_the_mean_size": 152.9, "mean_absolute_difference_in_changes_between_members_as_percent_of_their_mean_size": 300.0}}}, {"quantity": "the barrier, as the rise from the reactants to the highest of them, the top and the products, in eV", "methods_and_checks": ["Plane-wave PAW DFT. rev-vdW-DF2 made the structures and vibrations, from starts that learned potentials proposed, and r²SCAN+rVV10, optB88-vdW and RPBE are single points on those structures. optB88-vdW is close kin to rev-vdW-DF2, so their agreement shows little, and RPBE has no dispersion, so it binds large fragments too weakly. A star marks what is adsorbed. Each fragment is alone in its cell on a clean face, where a film that grows is crowded and rough. Energies are electronic, with no zero-point energy unless they say so. Against 15 barriers of small molecules on Ru, Rh, Ir and NiAl, derived from measurements (three are those of functionals that match molecular beams, one of them RPBE), the mean absolute error was 0.41 eV (46% of the mean size) in rev-vdW-DF2, 0.50 (55%) in r²SCAN+rVV10, 0.35 (39%) in optB88-vdW and 0.16 (18%) in RPBE. On average rev-vdW-DF2 put the 7 from the gas 0.56 eV (77%) too low, the 5 splittings on the surface 0.29 eV (31%) too low and the 3 recombinations 0.28 eV (22%) too high. In rev-vdW-DF2, 29 differences between them of over 0.2 eV (0.87 on average) were 58% off, and 86% had the right sign. So rev-vdW-DF2 missed our pass mark (0.2 eV and 25%, with differences under 50% off and 85% right in sign). RPBE met it. Trends between faces are barely tested. No measured case had a halogen, a precursor or a large ligand, or was on Mo or a silicide. In all 26 whole reactions that were checked against tabulated enthalpies (of metal halides, carbonyls and RuO₄), all four methods put the way from the gaseous precursor to the film too far uphill, by a mean 1.6 to 1.9 eV a molecule (47% to 57% of the mean size). Their spread doesn't show this error, and how it's shared among the steps is unknown."], "members": [{"member": "Al₃Sc(111)", "note": "Sc(cyclo[CCHCHCHCH])Cp2* moves an atom of the slab by 0.87 Å, so it doesn't simply lie on the face as that was cut. Sc(cyclo[CCHCHCHCH])Cp2* has a ring that lies on the slab, and holds its Sc by only one carbon, so it's well on the way to splitting. The top moves an atom of the slab by 0.98 Å, so it doesn't simply lie on the face as that was cut.", "rev-vdW-DF2": 0.75, "r²SCAN+rVV10": 0.76, "optB88-vdW": 0.73, "RPBE": 0.62}, {"member": "ScSi(010)", "note": "Sc(cyclo[CCHCHCHCH])Cp2* has a ring that lies on the slab, and holds its Sc by only one carbon, so it's well on the way to splitting. On a rigid slab the saddle has no imaginary mode, so its lowest one is left out of the rates. ", "rev-vdW-DF2": 0.94, "r²SCAN+rVV10": 0.95, "optB88-vdW": 0.91, "RPBE": 0.67}], "agreement": {"margin": 0.05, "all methods but RPBE": {"on_each_member's_sign": {"agree": 2, "disagree": 0}, "on_each_pair's_order": {"agree": 1, "disagree": 0}}, "all methods": {"on_each_member's_sign": {"agree": 2, "disagree": 0}, "on_each_pair's_order": {"agree": 0, "disagree": 0, "too_close_to_tell": 1}}, "r²SCAN+rVV10 against rev-vdW-DF2": {"on_each_member's_sign": {"agree": 2, "disagree": 0}, "on_each_pair's_order": {"agree": 1, "disagree": 0}, "mean_difference": 0.01, "mean_absolute_difference_as_percent_of_the_mean_size": 1.2, "mean_absolute_difference_in_changes_between_members_as_percent_of_their_mean_size": 0.0}, "optB88-vdW against rev-vdW-DF2": {"on_each_member's_sign": {"agree": 2, "disagree": 0}, "on_each_pair's_order": {"agree": 1, "disagree": 0}, "mean_difference": -0.025, "mean_absolute_difference_as_percent_of_the_mean_size": 3.0, "mean_absolute_difference_in_changes_between_members_as_percent_of_their_mean_size": 5.3}, "RPBE against rev-vdW-DF2": {"on_each_member's_sign": {"agree": 2, "disagree": 0}, "on_each_pair's_order": {"agree": 0, "disagree": 0, "too_close_to_tell": 1}, "mean_difference": -0.2, "mean_absolute_difference_as_percent_of_the_mean_size": 23.7, "mean_absolute_difference_in_changes_between_members_as_percent_of_their_mean_size": 73.7}}}]}